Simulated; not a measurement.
{"material": "amorphous Si₅₃B₃₄H₁₃ at 2.191 g/cm³", "nominal_atomic_percent": {"B": 34.0, "H": 13.0, "Si": 53.0}, "how_its_cells_were_made": "Learned potentials (NEPs) cooled 6 melts of about 110 atoms (starting temperature 2200 to 2500 K) at 5.3 to 20 K/ps, at the stated density. Of several coolings of each, the amorphous one of lowest energy was annealed by the learned potential PET-MAD. The amorphous ones were 6 from NEP89. VASP, in r²SCAN+rVV10 without spin, then relaxed each glass's atoms at 0 K. Springs hindered gas molecules from forming while it was hot. The density is an input. So fast a quench leaves far more dangling bonds than a real film has, and the composition may really crystallise or unmix.", "cell": "Number 2 of 6. One cell's values scatter about the glass's.", "atoms_in_the_cell": {"B": 37, "H": 15, "Si": 58}, "structure": {"method": "A learned potential's quench, last relaxed in r²SCAN+rVV10 by our DFT code.", "cubic_cell_side_angstrom": 11.571, "positions_angstrom": {"B": [[6.19, 0.14, 8.1], [7.5, 1.89, 0.87], [2.81, 10.19, 4.74], [8.93, 10.97, 7.37], [3.39, 9.29, 11.03], [2.23, 8.7, 5.4], [1.12, 7.66, 4.6], [6.86, 4.1, 10.89], [8.36, 3.5, 10.21], [1.63, 8.62, 11.15], [0.39, 8.84, 5.87], [5.78, 1.48, 0.57], [6.59, 1.42, 3.84], [7.85, 10.01, 6.34], [1.5, 11.41, 4.84], [1.74, 10.57, 3.26], [7.03, 11.02, 9.49], [7.41, 9.3, 9.22], [6.04, 10.53, 6.74], [2.25, 8.87, 3.68], [7.94, 0.42, 8.36], [7.37, 0.08, 6.75], [5.82, 10.08, 8.61], [10.28, 3.04, 4.55], [10.61, 9.62, 4.59], [5.44, 0.2, 3.58], [8.12, 3.42, 0.34], [1.65, 10.15, 6.13], [0.05, 11.03, 3.91], [6.38, 3.18, 0.78], [8.68, 10.54, 9.05], [8.64, 1.95, 11.1], [11.07, 8.0, 4.52], [0.09, 10.64, 5.59], [9.66, 1.7, 5.37], [8.64, 9.28, 7.83], [2.04, 10.26, 11.38]], "H": [[10.25, 6.41, 6.82], [5.28, 6.18, 1.01], [8.78, 4.09, 1.08], [3.13, 8.08, 5.89], [10.25, 7.14, 4.47], [6.65, 2.43, 3.19], [8.03, 1.49, 1.87], [6.71, 5.21, 11.44], [11.57, 8.39, 6.9], [9.54, 3.74, 3.91], [9.47, 8.43, 7.76], [10.11, 5.78, 2.09], [11.49, 3.21, 7.11], [8.02, 6.52, 3.39], [5.95, 3.82, 1.68]], "Si": [[2.1, 11.55, 1.44], [10.55, 0.33, 6.62], [4.88, 10.4, 4.97], [3.04, 2.46, 7.48], [10.48, 1.17, 11.21], [0.2, 8.07, 0.95], [10.02, 4.36, 9.43], [1.9, 6.31, 7.54], [1.56, 4.0, 10.55], [3.81, 5.19, 4.5], [3.41, 3.63, 2.63], [7.63, 1.59, 5.54], [2.09, 10.63, 8.03], [6.75, 5.83, 9.75], [0.62, 3.67, 4.63], [7.18, 0.27, 11.27], [1.62, 5.8, 5.21], [6.71, 8.68, 7.37], [7.52, 7.92, 3.24], [5.6, 6.92, 6.27], [0.33, 9.1, 2.98], [9.65, 8.81, 0.2], [10.22, 10.55, 10.34], [10.37, 0.99, 3.43], [0.92, 7.32, 9.53], [3.93, 9.57, 9.03], [4.27, 1.84, 3.89], [5.13, 1.85, 8.43], [5.16, 2.8, 10.69], [11.45, 5.62, 10.76], [4.56, 9.48, 1.09], [7.07, 5.43, 7.39], [6.54, 3.17, 7.06], [8.58, 9.65, 4.51], [9.42, 5.28, 7.29], [3.89, 7.51, 7.76], [3.18, 7.29, 10.83], [0.67, 9.74, 9.62], [8.16, 10.36, 1.2], [3.73, 7.97, 2.72], [10.04, 3.12, 6.75], [8.21, 11.55, 3.22], [5.47, 8.15, 4.26], [6.7, 8.58, 1.12], [4.4, 3.31, 5.68], [11.48, 5.78, 1.5], [2.78, 4.48, 8.64], [4.56, 0.26, 1.7], [2.1, 1.81, 5.14], [0.23, 1.65, 1.58], [4.45, 5.98, 9.37], [3.43, 3.89, 0.35], [3.79, 6.16, 1.19], [0.05, 2.49, 9.66], [7.67, 7.89, 10.67], [1.04, 3.82, 2.35], [0.97, 1.16, 7.94], [8.38, 2.34, 8.52]]}}, "density": {"method": "It's an input.", "g_per_cm3": 2.19}, "pressure": {"method": "The static pressure at that density, in r²SCAN+rVV10 by our DFT code.", "known_error": "It was within 1.5 GPa of VASP's in 19 films. It depends on the quench, and isn't a prediction of a deposited film's stress.", "gpa": 0.4}, "thermal_conductivity": {"method": "Calculated by the harmonic theory of Allen and Feldman, in r²SCAN+rVV10 without spin, by our plane-wave PAW DFT code. That relaxed the cell's atoms again at its volume, to 0.003 eV/Å, and found its force constants by perturbation theory, at 500 eV and the k-point (¼, ¼, ¼). They were interpolated to 4×4×4 wavevectors. The long-ranged forces of the Born charges are left out in this cell, where the filled and empty levels at that k-point, which may be a defect's, lie within 0.5 eV, and the levels there are smeared by 0.05 eV. A mode's diffusivity sums its couplings to the others by the heat flux, and we gave that sum's delta function a Gaussian's standard deviation of 1.3 meV, which is four spacings of the lower half of the modes. The modes have Bose–Einstein statistics, and the structure is frozen at every temperature. Anharmonicity, the long free paths of sound waves, any electrons' heat and a film's interfaces are left out.", "known_error": "It failed its check, and can read far too low. For 17 films of silicon nitride, silicon and carbon at room temperature, it gave a median 0.7 of the measured value, and 0.4 to 1.0 for eight in ten. It told them apart no better than one constant does. Hydrogenated silicon came out at a third of the measured value, and a bulk diamond-like carbon at under a tenth. Three carbon films read 0.8 to 1.5 at room temperature, and 0.4 to 0.9 at 100 K.", "cautions": ["Some of these results are doubtful; see the notes after them."], "at_300_k_w_per_m_k": 0.577, "along_x_y_and_z_at_300_k_w_per_m_k": [0.6, 0.555, 0.576], "by_temperature_w_per_m_k": {"100 K": 0.331, "150 K": 0.444, "200 K": 0.51, "250 K": 0.551, "300 K": 0.577, "400 K": 0.607, "500 K": 0.623, "600 K": 0.632}, "notes_on_the_results": {"cautions": ["In this cell, halving or doubling the Gaussian changes the value at 100 K by 12%."]}}, "run_times": ["r²SCAN+rVV10 relaxation, perturbation theory and Allen–Feldman sums in our DFT code (110 atoms): 591 s on 16 vCPUs (AMD EPYC)."]}